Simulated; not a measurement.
{"formula": "MnNiCuZn", "space_group": "F-43m", "property": "magnetic ground state among collinear orders", "method": {"name": "r²SCAN", "program": "dft", "known_error": "On metals of V to Ni other than oxides and halides in our tests, it told rightly whether a magnet has a net moment or is an antiferromagnet in 82 of 96, made strong magnets' net moments 14% too large on average, and gave moments to 13 of 22 that have no magnetic order. Its competing phases and elements may have used any of our builds. Put on one zero, their energies agreed within 0.13 meV per atom in nine of ten, but about one magnetic run in fifty ended in another state."}, "notes": ["The moments are spins alone, and a site's is that within a sphere whose radius is about 0.4 of its atom's shortest bond.", "Moments that are too large can reverse the polarisation's sign, as they do in iron.", "In our tests r²SCAN made most magnetic metals' net moments too large, a few by over half. A weak moment can be several times too large, and even a large one may not be real."], "caution": "Some of these results are doubtful; see the notes after them.", "values": {"magnetic_order": "ferromagnetic", "kind_of_order_is_decided_in_this_method": true, "net_moment_μB_per_formula_unit": 4.28, "magnetisation_T": 1.01, "site_moments_μB": {"Mn": 3.74, "Ni": 0.47, "Cu": 0.09, "Zn": -0.04}, "spin_polarisation_at_fermi_level_percent": -32, "list_of_orders": [{"order": "parallel spins", "energy_meV_per_magnetic_atom": 0}, {"order": "spins opposed in half of the Mn–Mn pairs at 4.11 Å and all at 5.82 Å", "energy_meV_per_magnetic_atom": 16.3}, {"order": "spins opposed in 1/4 of the Mn–Mn pairs at 4.11 Å and half at 5.82 Å", "energy_meV_per_magnetic_atom": 34}, {"order": "spins opposed in 2/3 of the Mn–Mn pairs at 4.11 Å and 1/3 at 5.82 Å", "energy_meV_per_magnetic_atom": 37}]}, "structure": {"cell": {"a": 5.816}, "sites": [["Mn", "4a", 0, 0, 0], ["Ni", "4c", 0.25, 0.25, 0.25], ["Cu", "4d", 0.75, 0.75, 0.75], ["Zn", "4b", 0.5, 0.5, 0.5]], "relaxed_in": "r²SCAN", "starting_structure": "a calculated one from the Alexandria database"}, "ground_state": {"method": "r²SCAN", "program": "dft", "energy_above_hull_meV_per_atom": 51}, "notes_on_the_results": {"notes": ["By their coarse meshes of k-points, the list's energies can be several meV off.", "The polarisation is averaged over about 0.1 eV, and is negative since it favours the minority spin.", "This is the lowest state found from six collinear starts. The list's distances and energies, per Mn, are from rougher runs with fewer k-points, on the structure relaxed from parallel spins. With the two compared states relaxed and with the full k-points, the best other state lies 22 meV per Mn higher. The list leaves out further states, from +67 up."]}}